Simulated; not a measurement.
{"formula": "Ti2O3", "space_group": "R-3c", "property": "the elastic constants, and the bulk, shear and Young's moduli", "method": {"name": "small strains, starting from the crystal as relaxed in r²SCAN+D3", "program": "our DFT code", "run_in": "r²SCAN+D3", "as_run": ["Our DFT code strained the relaxed crystal, in r²SCAN+D3."], "in_general": "The cell is strained slightly along each independent direction, its atoms are relaxed, and the elastic constants are read from the stresses, in the ground state's own method and magnetic order. The moduli are Hill's means for a dense polycrystal at 0 K. They say how a perfect crystal gives at first, and nothing of when it yields or breaks. Our DFT code, VASP or ABINIT gives the forces and stresses, and our own scripts fit the constants to them. Outside our DFT code they also relax the atoms, and they correct VASP's stress for its cutoff."}, "notes": ["Our DFT code strained the relaxed crystal, in r²SCAN+D3."], "values": {"bulk_modulus_in_GPa": 237, "shear_modulus_in_GPa": 98, "Young's_modulus_in_GPa": 258}, "structure": {"cell": {"a": 5.081, "c": 13.707}, "sites": [["Ti", "12c", 0, 0, 0.1558], ["O", "18e", 0.3149, 0, 0.25]], "relaxed_in": "r²SCAN+D3", "starting_structure": "a measured one from the Crystallography Open Database"}, "notes_on_the_results": {"notes": ["Elastic constants in GPa (atoms relaxed under strains of about 2%, x along a and y in the plane of a and b): C₁₁ = 364, C₁₂ = 165, C₁₃ = 188, C₃₃ = 324, C₄₄ = 113, C₁₄ = −6.7.", "A polycrystal, by Hill's mean: bulk modulus 237 GPa, shear modulus 97.8 GPa, Young's modulus 258 GPa, Poisson's ratio 0.32."]}, "run_times": {"this_calculation": ["Our DFT code, r²SCAN+D3 relaxation in a fixed cell for the elastic constants, 4 runs (10 atoms, 13×13×13 k-mesh): from 92 s (5 steps) to 2.0 min (6 steps) on 16 vCPUs (Intel Xeon), summing to 7.2 min."]}}